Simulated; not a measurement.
{"formula": "Mg3WO6", "space_group": "R-3", "property": "point defect", "of": {"defect": "C on O's site", "site": ["O", "18f", 0.0211, 0.1862, 0.8859]}, "method": {"name": "r²SCAN supercell at one k-point, searched from several starting structures in PBEsol, relaxed in VASP, given its energies by single points in our DFT code, corrected for its size, and set against HSE06's band edges", "program": "VASP 6.6.1 for the supercells' structures, with our DFT code for their energies, our DFT code for the band edges and the permittivity, and pydefect 0.10.1 for the correction", "known_error": "Twenty-four acceptors' levels were 0.26 eV from measured ones on average, and mostly too deep; formation energies were 0.5 eV off for Schottky and Frenkel pairs, nearly all in halides, and a like calculation of neutral oxygen vacancies was 0.8 eV off. All those tests but the oxygen vacancies' had VASP's energies for the supercells, and not our DFT code's. The cells weren't relaxed again in our DFT code, which would usually change the energies only slightly. A capture's relaxation and emission peak are more sensitive to that."}, "notes": ["No charge more positive than +4 was calculated, though it may reach one, so a level may be missing, and the formation energy too high. Only the nearest neighbours are listed, so longer bonds may be left out. In such a compound of W, HSE06's gap may be too wide as well as too narrow, and the levels' depths err with it. The edges' error also passes into the formation energies of charged states, and of those with a shallow or localised carrier.", "The remaining notes are on the crystal's structure and ground state.", "In a wide-gap oxide of Ti, V, Nb, Ta, Mo or W, the gap in r²SCAN is typically 0 to 15% below the measured edge of absorption, by our tests.", "With spin–orbit coupling a gap in r²SCAN is usually too narrow, so it needn't be nearer the real one than the gap without."], "caution": "Some of these results are doubtful; see the notes after them.", "values": {"host_band_gap_eV": 4.81, "stable_charges": [4, 1, -2], "further_charges_may_be_stable": true, "transition_levels": [{"charges": "+4/+1", "above_valence_band_eV": null, "below_conduction_band_eV": null}, {"charges": "+1/-2", "above_valence_band_eV": 3.44, "below_conduction_band_eV": 1.37}], "formation_energy_with_fermi_level_at_valence_band_top_eV": {"+4": null, "+3": null, "+2": null, "+1": 1.78, "0": 5.24, "-1": 8.77, "-2": 12.09}, "formation_energy_with_fermi_level_in_mid_gap_eV": null, "growth_for_these_energies": {"favours_the_defect": "most", "chemical_potentials_from_elements_at_0_K_eV": {"C": 0.0, "O": -3.21}, "in_equilibrium_with": ["the phases into which the crystal would decompose, in its place", "elemental C", "solid MgO from the Materials Project", "solid MgWO₄ from the Materials Project", "solid WC from the Materials Project"]}, "unpaired_electrons": {"+4": 0, "+1": 1, "-2": 0}}, "structure": {"cell": {"a": 8.619, "c": 10.155}, "sites": [["Mg", "18f", 0.0423, 0.2698, 0.2075], ["W", "3a", 0, 0, 0], ["W", "3b", 0, 0, 0.5], ["O", "18f", 0.0211, 0.1862, 0.8859], ["O", "18f", 0.0248, 0.1979, 0.3974]], "relaxed_in": "r²SCAN", "starting_structure": "a calculated one from the Alexandria database"}, "ground_state": {"method": "r²SCAN", "program": "our DFT code", "energy_above_hull_meV_per_atom": 33, "magnetic_order": "none"}, "notes_on_the_results": {"notes": ["Charges from +4 to −2 were calculated, in a supercell of 80 atoms whose images lie 10.2 Å apart. There, at one mean-value k-point, away from Γ, VASP relaxed 23 defect structures with PBEsol, and then, with r²SCAN, the best at each charge that the defect held. A relaxation stops, often at its first step in the second functional, once it is predicted to gain under 4 meV more in the first or 8 meV in the second, and that gain is counted. One that runs out of steps may have up to 50 meV left. The size correction (after Kumagai and Oba) uses a static permittivity of 15 to 22 by axis. Of two sites it is on the one that is lowest at a charge of −2, by 0.18 eV in PBEsol. Its other charges were started only there, and on another site its levels may differ.", "Aligned by the mean electrostatic potential, HSE06's valence-band top lies 0.76 eV below r²SCAN's, and its conduction-band bottom 0.40 eV above r²SCAN's, whose gap is 3.65 eV with the supercell's settings. These values leave out spin–orbit coupling, which narrows the ground state's gap by 0.10 eV. Unless it is said below, a deep level stays put while those edges move, so its depth changes by that edge's shift.", "The formation energies and levels are from single points in our DFT code with r²SCAN, at the same k-point, on the structures that VASP relaxed: the perfect cell's and the defect's at charges of +4, +3, +2, +1, 0, −1 and −2. The elements' energies are our DFT code's too, as the chemical potentials are. The structures, the spins, the orbitals that decide which states count and the relaxation that follows a capture are VASP's. So are r²SCAN's own gap and band edges above, and the energy by which the perfect crystal traps a carrier, which therefore compares only roughly with the energies here.", "The level (+1/−2) takes more than one electron at once (negative U), and there the charge 0 lies 0.02 eV higher and −1 lies 0.12 eV higher.", "At a charge of −2, it has 1 W at 1.78 Å and 3 Mg at 2.04 to 2.25 Å, where O had 1 W at 1.91 Å and 3 Mg at 2.03 to 2.20 Å. At a charge of +1, with one unpaired electron and 58% of the atoms' spin on one W and one C, it has 1 O at 1.32 Å, 1 W at 1.91 Å and 1 Mg at 2.21 Å, where O had 1 W at 1.91 Å and 3 Mg at 2.03 to 2.20 Å (of which 2 Mg are now 2.65 to 2.74 Å away), and lies 0.8 Å off the site, and one O atom has moved 0.9 Å towards the defect's site. At a charge of +4, it has 2 O at 1.31 Å, where O had 1 W at 1.91 Å and 3 Mg at 2.03 to 2.20 Å (of which 3 Mg are now 2.28 to 3.10 Å away and 1 W is now 2.27 Å away), and lies 1.0 Å off the site, and one O atom has moved 1.3 Å towards the defect's site.", "These energies put the crystal 33 meV per atom above its competing phases of other formulas, so it is taken as level with them, which narrows the chemical potentials' range or fixes them.", "O₂ is taken as no richer than at 1000 K and 1 bar, and all else is at 0 K. With the Fermi level near enough to the valence-band top its energy is below zero, so it would form until it had pushed the Fermi level back.", "At one or more charges, the potentials at the distant atoms, on which the correction for the supercell's size is aligned, disagree among themselves. So that correction is unusually uncertain there, and the values that it's likeliest to spoil aren't given.", "With two or more holes, this defect may have a lower structure than the search found, since the atoms around it can then bond or move in more ways than were tried. So the values that this is likeliest to change aren't given, and the others are for the structures that were found."]}, "run_times": {"this_property": ["Our DFT code, r²SCAN single point (20 atoms, 54 k-points): 12 s on 4 vCPUs (AMD EPYC).", "Our DFT code, HSE06 single point with band energies (20 atoms, 3×3×3 k-mesh, bands at 5 k-points): 60 s on 16 vCPUs (AMD EPYC).", "Our DFT code, r²SCAN single point with band energies (20 atoms, 108 k-points, bands at 4 k-points): 12 s on 4 vCPUs (AMD EPYC).", "Our DFT code, r²SCAN DFPT Γ-point phonons, permittivity and Born charges with their ground state (20 atoms, 54 k-points, further k-points of its own for the field's response): 34 s on 16 vCPUs (AMD EPYC).", "pydefect, finite-size charge corrections, 28 runs: 2 to 4 s each on 4 vCPUs, summing to 60 s.", "Our DFT code, r²SCAN single point, 8 runs (80 atoms, 1 k-point): from 54 s to 2.2 min (spin-polarised, charged cell) on 4 vCPUs (Intel Xeon), summing to 9.4 min.", "Its runs, timed or not, include those on the perfect crystal, and any on an element, but not those behind its hull of competing phases."]}}